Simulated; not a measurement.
{"formula": "Ca2YRuO6", "space_group": "P2_1/c", "property": "electric field gradients and quadrupole couplings", "method": {"name": "r²SCAN", "program": "dft", "known_error": "In our tests on 74 crystals, none a known magnet or with a U, 83 quadrupole couplings lay typically 10% from the measured ones, but small ones can be far off, and in four salts with nearly degenerate d orbitals Fe's Mössbauer splittings were mostly 1.6 to 3 times too large."}, "notes": ["The gradients are for atoms at rest. Vzz is the tensor's principal value of largest size. A coupling is the size of eQVzz/h, for the isotope's tabulated quadrupole moment Q (Stone, IAEA, INDC(NDS)-0833, 2021). A site's number counts its element's sites in the structure's order.", "The gradients are those of the magnetic state, whose order, uneven filling of the orbitals or slight distortion can give a site a gradient or an asymmetry that the structure's symmetry forbids. Where it makes a site's atoms differ, the largest is given. An NQR line leaves out the hyperfine field of that order, which would split it.", "The remaining notes are on the crystal's structure and ground state.", "r²SCAN can choose the wrong magnetic order, or give one to a crystal that really has none."], "caution": "Some of these results are doubtful; see the notes after them.", "values": {"sites": {"Ca": {"Vzz_1e21_V_per_m2": -2.62, "asymmetry": 0.53, "isotope": "43Ca", "quadrupole_coupling_size_MHz": 2.58, "highest_NQR_line_MHz": 0.537}, "Y": {"Vzz_1e21_V_per_m2": 2.6, "asymmetry": 0.85}, "Ru": {"Vzz_1e21_V_per_m2": -1.48, "asymmetry": 0.7, "isotope": "101Ru", "quadrupole_coupling_size_MHz": 16.4, "highest_NQR_line_MHz": 4.56}, "O1": {"Vzz_1e21_V_per_m2": 6.32, "asymmetry": 0.13, "Vzz_axis": "towards a neighbouring Ru", "isotope": "17O", "quadrupole_coupling_size_MHz": 3.91, "highest_NQR_line_MHz": 1.17}, "O2": {"Vzz_1e21_V_per_m2": 5.49, "asymmetry": 0.42, "Vzz_axis": "towards a neighbouring Ru", "isotope": "17O", "quadrupole_coupling_size_MHz": 3.4, "highest_NQR_line_MHz": 0.987}, "O3": {"Vzz_1e21_V_per_m2": 6.04, "asymmetry": 0.43, "Vzz_axis": "towards a neighbouring Ru", "isotope": "17O", "quadrupole_coupling_size_MHz": 3.74, "highest_NQR_line_MHz": 1.09}}}, "structure": {"cell": {"a": 5.54, "b": 5.765, "c": 9.664, "beta": 124.46}, "sites": [["Ca", "4e", 0.2653, 0.0569, 0.7486], ["Y", "2a", 0, 0, 0], ["Ru", "2d", 0.5, 0, 0.5], ["O", "4e", 0.159, 0.0442, 0.2686], ["O", "4e", 0.269, 0.6851, 0.0539], ["O", "4e", 0.3838, 0.2178, 0.0624]], "relaxed_in": "r²SCAN", "starting_structure": "a calculated one from the Alexandria database"}, "ground_state": {"method": "r²SCAN", "program": "dft", "energy_above_hull_meV_per_atom": 8, "magnetic_order": "antiferromagnetic"}, "notes_on_the_results": {"notes": ["By Löwdin's projections, O1's p orbital along the axis of Vzz holds 1.56 electrons, and the two across it 1.71 each on average; O2's p orbital along the axis of Vzz holds 1.56 electrons, and the two across it 1.71 each on average; O3's p orbital along the axis of Vzz holds 1.56 electrons, and the two across it 1.71 each on average. These counts move charge from anions to cations, so they compare only between sites with like neighbours, and to about 0.03 electron. In our tests an imbalance of under 0.2 electron followed the gradient poorly.", "Where the asymmetry is near 1, Vzz's sign and axis say little.", "The remaining notes are on the crystal's structure and ground state.", "Without a U, the gap in r²SCAN of a compound with moments on an open d shell can be several times too narrow.", "The ground state leaves out spin–orbit coupling, which is strong on Ru, and can change or remove the moments, and with them the order and any gap."]}, "run_times": {"this_property": ["r²SCAN single point with electric field gradients (40 atoms, 96 k-points, spin-polarised): 97 s on 16 vCPUs (AMD EPYC).", "r²SCAN single point (40 atoms, 96 k-points, spin-polarised): 2.5 min on 16 vCPUs (AMD EPYC).", "Together these used 66 vCPU-minutes."]}}